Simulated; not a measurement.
{"material": "TaN on BP(001)", "family": "semiconductors under one contact", "design": {"semiconductor": "BP", "face": "(001)", "contact": "TaN"}, "name": "TaN on BP(001)", "semiconductor": "BP", "semiconductor_face": "(001)", "contact": "TaN", "contact_structure": "rock salt", "contact_space_group": "Fm-3m", "spin": "none, so any magnetic order is left out", "terminating_element": null, "segregated_element": null, "method": "Periodic cells of alternating semiconductor and contact, each with two interfaces and its own orientation of the contact, which takes the strain. The learned potential PET-MAD chose each cell's endings and arrangement. Our DFT code then relaxed all but the semiconductor's middle in r²SCAN (PAW, 480 eV). A barrier joins r²SCAN's Fermi level to the bulk's HSE06 band edges through the electrostatic potential in that middle, with spin–orbit coupling in the valence edge. It and the interface energy are means of the cell's two interfaces. The interface energy is against the bulk semiconductor and a bulk supercell of the strained contact that is free to distort, at the chemical potentials given, which are in the middle of any range that is left free, and against the pure element for any added atoms. That supercell has the area in which the cell was searched, and is at least 8 Å thick. The interface energy with no reservoir has each cell at the potentials that favour it least, of those that the two crystals allow. A relaxation has settled once its forces are under 0.12 eV/Å and the next step promises under 0.03 eV, or once they are under 0.35 eV/Å and two steps have gained under 0.03 eV.", "check_against_measurements": {"summary": "The calculated electron barriers were compared with 84 published values, for cleanly laid metals and a few silicides on 16 semiconductors, and their difference between two semiconductors under one contact was 0.42 eV off (root mean square), or 0.38 eV without two partly finished cases. Diamond, SiC, GaN and ZnO were then set aside, as their barriers had been 0.6 to 1.2 eV off in separate checks of changing the contact, and on the other eleven it was 0.30 eV off, against 0.58 eV for predicting none, with barriers that were 0.16 eV too low on average, and nearly 0.4 eV on ZnS, ZnTe and CdTe. The difference between two contacts on one III–V crystal was worse than predicting none, and so was that between two nitrides or other such compounds on Si or Ge. On Ge, counting a later comparison, six of the seven contacts that were calculated under 0.35 eV measure 0.49 to 0.60. The ordered alloys, InAs, GaSb, AlSb, AlP, BP, BAs, BeTe, CdSe, the polar faces of CdS, compound contacts on any of these but Si and Ge, hole barriers, interface energies and the effect of changing the face are unchecked.", "properties": {"electron barrier": {"bar": "missed, with an error in a change of 0.42 eV, against a bar of 0.40 and 1.50 for predicting no change, once two partly finished cases are counted", "least_change_taken_as_resolved": "0.45 eV"}}, "failed": {"a barrier's change between two contacts on one III–V crystal": "an error in a change of 0.22 eV, against a bar of 0.40 and 0.17 for predicting no change", "a barrier's change between two nitrides or other such compounds on Si or Ge": "an error in a change of 0.36 eV, against a bar of 0.40 and 0.26 for predicting no change"}}, "notes": ["with one cell, the barrier is that of the arrangement found, and another search could give a different one", "every interface is clean and at 0 K; the search lets the outer 3 to 4 Å of each crystal mix, which for a reactive metal can take up most or all of the contact, as that may be only 11 Å thick", "the search is short and can miss the lowest arrangement, and the barriers have no image lowering or band bending", "the k-mesh is shifted to leave out the zone's centre, so states at a band's very edge aren't sampled; a negative barrier means that the Fermi level lies in the band, and its size is rough", "VASP supplied the band edges' small steps from the k-mesh to the true extrema, and the spin–orbit shift"], "caution": "Some of these results are doubtful; see the notes after them.", "electron_barrier_eV": 1.07, "hole_barrier_eV": 0.87, "hse06_band_gap_eV": 1.95, "interface_energy_J_per_m2": 0.66, "interface_energy_with_no_reservoir_J_per_m2": 1.04, "values_are": "means over the cells", "cells_without_a_result": 0, "barrier_standard_error_eV": 0.14, "barrier_standard_error_is": "from the 0.14 eV by which such a contact's cells usually scatter", "chemical_potentials_against_the_elements_eV": {"B": -0.48, "P": -0.48, "Ta": -0.96, "N": -0.96}, "cells": [{"contact_face": "(100)", "contact_strains_percent": [3.1, 3.1], "area_angstrom2": 41.1, "formula": "B44N28P48Ta28", "electron_barrier_eV": 1.07, "hole_barrier_eV": 0.87, "interface_energy_J_per_m2": 0.66, "k_mesh": [4, 4, 1], "largest_force_eV_per_angstrom": 0.105, "relaxation_settled": true, "thickest_mixed_layer_angstrom": 0.0, "contact_atoms": 56, "contact_atoms_over_3.6_angstrom_from_the_semiconductors": 40, "structure_from_the_learned_potential": {"lattice_angstrom": [[6.409, 0.0, 0.0], [0.0, 6.409, 0.0], [1.601, 1.608, 42.929]], "species": ["N", "N", "N", "N", "Ta", "Ta", "Ta", "Ta", "Ta", "Ta", "Ta", "Ta", "N", "N", "N", "N", "P", "P", "P", "P", "B", "B", "B", "B", "P", "P", "P", "P", "B", "B", "B", "B", "P", "P", "P", "P", "B", "B", "B", "B", "P", "P", "P", "P", "B", "B", "B", "B", "P", "P", "P", "P", "B", "B", "B", "B", "P", "P", "P", "P", "B", "B", "B", "B", "P", "P", "P", "P", "B", "B", "B", "B", "P", "P", "P", "P", "B", "B", "B", "B", "P", "P", "P", "P", "B", "B", "B", "B", "P", "P", "P", "P", "B", "B", "B", "B", "P", "P", "P", "P", "B", "B", "B", "B", "P", "P", "P", "P", "N", "N", "N", "N", "Ta", "Ta", "Ta", "Ta", "Ta", "Ta", "Ta", "Ta", "N", "N", "N", "N", "Ta", "Ta", "Ta", "Ta", "N", "N", "N", "N", "Ta", "Ta", "Ta", "Ta", "N", "N", "N", "N", "Ta", "Ta", "Ta", "Ta", "N", "N", "N", "N"], "cartesian_positions_angstrom": [[6.322, 1.493, -17.144], [0.081, 4.971, -17.151], [3.12, 4.692, -17.163], [3.281, 1.765, -17.166], [4.955, 3.29, -17.178], [1.439, 3.167, -17.176], [1.723, 0.094, -17.1], [4.684, 6.355, -17.096], [3.252, 1.5, -15.02], [3.163, 4.944, -15.015], [6.216, 4.798, -15.011], [0.199, 1.578, -15.007], [1.595, 3.237, -15.064], [4.802, 3.181, -15.062], [1.575, 6.375, -14.866], [4.851, 0.044, -14.867], [3.206, 4.364, -12.469], [3.212, 2.05, -12.471], [6.399, 4.357, -12.459], [0.019, 2.049, -12.459], [1.603, 4.715, -11.36], [4.813, 1.697, -11.359], [4.802, 4.708, -11.346], [1.616, 1.705, -11.346], [4.808, 6.409, -10.329], [1.607, 6.412, -10.33], [4.809, 3.202, -10.105], [1.607, 3.211, -10.105], [6.413, 6.411, -9.152], [3.207, 6.41, -9.149], [6.412, 3.206, -9.008], [3.208, 3.206, -9.005], [6.411, 1.576, -7.943], [3.209, 4.836, -7.941], [6.412, 4.836, -7.943], [3.205, 1.575, -7.942], [1.604, 1.582, -6.806], [4.81, 4.829, -6.806], [1.605, 4.829, -6.806], [4.809, 1.583, -6.807], [1.603, 0.0, -5.656], [1.604, 3.205, -5.686], [4.808, 0.001, -5.656], [4.809, 3.205, -5.686], [3.206, 3.205, -4.543], [3.206, 0.0, -4.527], [6.41, 3.205, -4.543], [6.41, 0.0, -4.526], [3.205, 4.807, -3.399], [3.205, 1.602, -3.399], [6.409, 4.807, -3.399], [6.409, 1.602, -3.399], [4.807, 1.602, -2.266], [4.807, 4.807, -2.266], [1.602, 1.602, -2.266], [1.602, 4.807, -2.266], [4.807, 3.205, -1.133], [4.807, 0.0, -1.133], [1.602, 3.205, -1.133], [1.602, 0.0, -1.133], [0.0, 0.0, 0.0], [0.0, 3.205, 0.0], [3.205, 0.0, 0.0], [3.205, 3.205, 0.0], [0.0, 1.602, 1.133], [0.0, 4.807, 1.133], [3.205, 1.602, 1.133], [3.205, 4.807, 1.133], [1.602, 4.807, 2.266], [1.602, 1.602, 2.266], [4.807, 4.807, 2.266], [4.807, 1.602, 2.266], [1.602, 0.0, 3.399], [1.602, 3.205, 3.399], [4.807, 0.0, 3.399], [4.807, 3.205, 3.399], [3.204, 3.204, 4.527], [3.204, 0.0, 4.527], [-0.0, 3.204, 4.543], [-0.0, -0.0, 4.543], [3.204, 4.807, 5.656], [3.203, 1.602, 5.656], [-0.001, 4.806, 5.686], [-0.001, 1.602, 5.686], [1.623, 4.806, 6.806], [4.784, 1.602, 6.806], [4.785, 4.806, 6.807], [1.622, 1.602, 6.807], [1.628, 3.205, 7.942], [4.777, 3.202, 7.942], [4.777, 6.409, 7.943], [1.628, 6.407, 7.943], [6.407, 3.204, 9.006], [6.407, 6.409, 9.007], [3.202, 3.203, 9.152], [3.202, -0.002, 9.152], [0.001, 1.602, 10.104], [6.401, 4.806, 10.104], [3.203, 1.6, 10.329], [3.2, 4.804, 10.33], [4.905, 1.605, 11.347], [1.496, 4.801, 11.347], [1.505, 1.598, 11.359], [4.898, 4.806, 11.36], [5.251, 0.007, 12.462], [1.151, 6.398, 12.464], [5.251, 3.202, 12.466], [1.15, 3.202, 12.466], [3.139, 1.586, 14.837], [3.273, 4.828, 14.835], [-0.007, 1.601, 15.086], [6.418, 4.818, 15.088], [4.731, 0.142, 15.01], [1.719, 3.232, 15.009], [1.668, 6.268, 15.014], [4.694, 3.179, 15.014], [3.078, 4.782, 17.086], [3.332, 1.651, 17.088], [6.226, 1.583, 17.184], [0.185, 4.85, 17.187], [1.545, 3.074, 17.153], [4.867, 3.366, 17.16], [1.632, 0.163, 17.15], [4.778, 6.278, 17.147], [4.806, 3.063, 19.309], [4.849, 0.154, 19.299], [1.61, 3.371, 19.304], [1.566, -0.123, 19.303], [3.349, 4.859, 19.287], [3.063, 1.59, 19.294], [6.235, 4.794, 19.346], [6.587, 1.654, 19.352], [3.359, 1.659, 21.464], [3.058, 4.789, 21.454], [6.256, 1.59, 21.472], [6.566, 4.856, 21.459], [1.561, 3.07, 21.467], [1.654, 0.172, 21.466], [4.852, 3.383, 21.466], [4.757, -0.131, 21.458], [1.573, -0.122, 23.626], [1.645, 3.365, 23.624], [4.853, 0.162, 23.616], [4.771, 3.074, 23.617], [6.563, 1.685, 23.636], [6.251, 4.775, 23.584], [3.057, 1.569, 23.628], [3.371, 4.885, 23.58]]}, "structure_relaxed_in_r2scan": {"lattice_angstrom": [[6.409, 0.0, 0.0], [0.0, 6.409, 0.0], [1.621, 1.584, 42.922]], "species": ["N", "N", "N", "N", "Ta", "Ta", "Ta", "Ta", "Ta", "Ta", "Ta", "Ta", "N", "N", "N", "N", "P", "P", "P", "P", "B", "B", "B", "B", "P", "P", "P", "P", "B", "B", "B", "B", "P", "P", "P", "P", "B", "B", "B", "B", "P", "P", "P", "P", "B", "B", "B", "B", "P", "P", "P", "P", "B", "B", "B", "B", "P", "P", "P", "P", "B", "B", "B", "B", "P", "P", "P", "P", "B", "B", "B", "B", "P", "P", "P", "P", "B", "B", "B", "B", "P", "P", "P", "P", "B", "B", "B", "B", "P", "P", "P", "P", "B", "B", "B", "B", "P", "P", "P", "P", "B", "B", "B", "B", "P", "P", "P", "P", "N", "N", "N", "N", "Ta", "Ta", "Ta", "Ta", "Ta", "Ta", "Ta", "Ta", "N", "N", "N", "N", "Ta", "Ta", "Ta", "Ta", "N", "N", "N", "N", "Ta", "Ta", "Ta", "Ta", "N", "N", "N", "N", "Ta", "Ta", "Ta", "Ta", "N", "N", "N", "N"], "cartesian_positions_angstrom": [[6.369, 1.428, -17.2], [-0.005, 5.017, -17.201], [3.173, 4.644, -17.182], [3.212, 1.817, -17.175], [5.026, 3.23, -17.155], [1.376, 3.211, -17.153], [1.776, 0.036, -17.134], [4.574, 6.423, -17.133], [3.331, 1.517, -15.055], [3.101, 4.935, -15.053], [6.22, 4.75, -15.061], [0.165, 1.614, -15.058], [1.58, 3.261, -15.021], [4.792, 3.167, -15.014], [1.583, 6.426, -14.904], [4.845, -0.003, -14.903], [3.199, 4.365, -12.468], [3.212, 2.046, -12.468], [6.39, 4.35, -12.462], [0.012, 2.048, -12.464], [1.595, 4.714, -11.376], [4.813, 1.697, -11.369], [4.797, 4.713, -11.361], [1.609, 1.692, -11.365], [4.808, 6.411, -10.33], [1.605, 6.405, -10.328], [4.805, 3.203, -10.122], [1.603, 3.206, -10.129], [6.409, 6.414, -9.155], [3.208, 6.413, -9.154], [6.411, 3.21, -9.022], [3.202, 3.209, -9.02], [6.406, 1.583, -7.953], [3.206, 4.836, -7.951], [6.412, 4.837, -7.951], [3.205, 1.581, -7.952], [1.601, 1.589, -6.816], [4.808, 4.834, -6.812], [1.604, 4.831, -6.812], [4.806, 1.584, -6.812], [1.603, 0.007, -5.665], [1.6, 3.209, -5.688], [4.808, 0.005, -5.659], [4.807, 3.209, -5.691], [3.205, 3.205, -4.546], [3.203, -0.0, -4.531], [6.407, 3.205, -4.545], [6.412, 0.0, -4.53], [3.205, 4.807, -3.399], [3.205, 1.602, -3.399], [6.409, 4.807, -3.399], [6.409, 1.602, -3.399], [4.807, 1.602, -2.266], [4.807, 4.807, -2.266], [1.602, 1.602, -2.266], [1.602, 4.807, -2.266], [4.807, 3.205, -1.133], [4.807, 0.0, -1.133], [1.602, 3.205, -1.133], [1.602, 0.0, -1.133], [0.0, 0.0, 0.0], [0.0, 3.205, 0.0], [3.205, 0.0, 0.0], [3.205, 3.205, 0.0], [0.0, 1.602, 1.133], [0.0, 4.807, 1.133], [3.205, 1.602, 1.133], [3.205, 4.807, 1.133], [1.602, 4.807, 2.266], [1.602, 1.602, 2.266], [4.807, 4.807, 2.266], [4.807, 1.602, 2.266], [1.602, 0.0, 3.399], [1.602, 3.205, 3.399], [4.807, 0.0, 3.399], [4.807, 3.205, 3.399], [3.205, 3.205, 4.531], [3.204, -0.004, 4.53], [-0.0, 3.203, 4.546], [-0.0, -0.002, 4.545], [3.205, 4.805, 5.665], [3.205, 1.6, 5.659], [0.003, 4.805, 5.689], [-0.0, 1.6, 5.689], [1.623, 4.806, 6.816], [4.785, 1.599, 6.812], [4.79, 4.804, 6.813], [1.624, 1.602, 6.81], [1.631, 3.201, 7.952], [4.782, 3.201, 7.95], [4.782, 6.406, 7.951], [1.631, 6.411, 7.951], [6.41, 3.206, 9.017], [6.411, 6.407, 9.017], [3.207, 3.206, 9.157], [3.206, 0.002, 9.158], [0.006, 1.602, 10.118], [6.406, 4.806, 10.122], [3.204, 1.604, 10.333], [3.209, 4.808, 10.331], [4.908, 1.608, 11.356], [1.507, 4.812, 11.356], [1.508, 1.604, 11.375], [4.902, 4.809, 11.377], [5.256, 0.014, 12.463], [1.15, 6.402, 12.466], [5.261, 3.199, 12.468], [1.156, 3.217, 12.462], [3.126, 1.594, 14.812], [3.288, 4.817, 14.813], [-0.042, 1.592, 15.08], [6.455, 4.804, 15.087], [4.653, 0.094, 15.033], [1.777, 3.259, 15.03], [1.687, 6.298, 15.047], [4.702, 3.144, 15.045], [3.032, 4.813, 17.091], [3.392, 1.612, 17.084], [6.174, 1.612, 17.153], [0.249, 4.81, 17.168], [1.592, 3.036, 17.161], [4.831, 3.396, 17.172], [1.593, 0.185, 17.171], [4.842, 6.242, 17.162], [4.842, 3.051, 19.302], [4.841, 0.153, 19.325], [1.577, 3.364, 19.329], [1.553, -0.146, 19.303], [3.292, 4.819, 19.293], [3.119, 1.603, 19.287], [6.25, 4.804, 19.314], [6.561, 1.615, 19.316], [3.432, 1.595, 21.459], [2.994, 4.817, 21.468], [6.22, 1.597, 21.435], [6.613, 4.78, 21.417], [1.635, 3.04, 21.473], [1.577, 0.15, 21.458], [4.804, 3.352, 21.467], [4.825, -0.166, 21.47], [1.651, -0.174, 23.607], [1.62, 3.354, 23.614], [4.826, 0.151, 23.61], [4.792, 3.043, 23.63], [6.516, 1.606, 23.591], [6.322, 4.81, 23.568], [3.091, 1.586, 23.606], [3.36, 4.789, 23.593]]}}], "notes_on_the_results": {"notes": ["in cell 1 the two interfaces together are rich in the semiconductor's anions, as the search could choose among a face's endings and add atoms; a real contact with fewer to draw on could have another barrier", "at this strain the contact's ideal crystal is unstable, and distorts in the cell as it does in the bulk; the interface energy is rough, since a thin film needn't distort just as that bulk does, and each 0.03 eV an atom between them is worth about 0.3 J/m², or 50% of the interface energy", "the search could add or remove atoms at the chemical potentials given, as if from a reservoir, and the interface energy includes what that gained; had the two crystals been their only source, with pure elements left over, the same cells would give 1.04 J/m², or less if those elements reacted in turn"]}, "run_times": ["structure search with the learned potential PET-MAD, 2 runs (148 to 163 atoms): 617 to 977 s each on 16 vCPUs (AMD EPYC).", "r²SCAN relaxation in our DFT code (148 atoms): 172 s on 16 vCPUs (AMD EPYC).", "r²SCAN single point in our DFT code (148 atoms): 252 s on 16 vCPUs (AMD EPYC).", "relaxation of the strained bulk contact with the learned potential PET-MAD (2 atoms): 13 s on 4 vCPUs (AMD EPYC).", "relaxations of a shaken bulk supercell with the learned potential PET-MAD (32 atoms): 28 s on 16 vCPUs (AMD EPYC).", "r²SCAN relaxation of a bulk supercell of the contact in our DFT code (32 atoms): 216 s on 16 vCPUs (Intel Xeon).", "r²SCAN single point of a bulk supercell of the contact in our DFT code, 2 runs (32 atoms): 25 to 85 s each on 16 vCPUs (Intel Xeon).", "r²SCAN single points of the bulk references in our DFT code (2 atoms): 4 s on 16 vCPUs (AMD EPYC)."]}